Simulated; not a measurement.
{"subject": "Diffusion of one Ti adatom on Ir(111) under 1.5% of biaxial tension", "series": ["Adatoms on Ir(111) under 1.5% of biaxial tension, in which the adatom changes", "Ti adatoms on Ir(111), under strain, in which the biaxial strain changes"], "substrate": "The cell has Ir₆₄ and one adatom, in 11.01 × 11.01 Å at 60°, and is 22.1 Å high. It was cut from the fcc crystal (a = 3.834 Å in r²SCAN+rVV10), with close-packed rows along x, and its lowest 32 atoms are held. The clean slab was relaxed in each semilocal method, also from one random shake, which found nothing lower by over 0.02 eV. No other reconstruction was tried, whatever the real face does.", "method": {"r²SCAN+rVV10": "Plane-wave PAW in the DFT code, with a cutoff of 570 eV (the middle of a smooth one), 3 × 3 k-points centred on Γ, Gaussian smearing of 0.15 eV extrapolated to zero, and a dipole correction. Sites and saddles were run without spin, unless a test of each found a lower magnetic state. Each site and saddle is converged to 0.03 eV/Å on DFT's own forces, and each saddle's DFT curvature along its path is negative or nearly zero, unless a doubt says otherwise. Forces had an SCF tolerance of 1e-6 eV an atom, which is looser than the default. Each energy had the default, and the program's search for lower electronic states.", "PBEsol": "Converged in the same way at its own lattice constant (-0.1%), with a cutoff of 420 eV. Its points began at r²SCAN+rVV10's, and it had no search of its own for other sites or paths.", "RPBE": "Converged in the same way at its own lattice constant (+1.4%), with a cutoff of 420 eV. Its points began at r²SCAN+rVV10's, and it had no search of its own for other sites or paths.", "search": "The learned potential PET-MAD-S v1.6.0 and then PET-OMat-S v1.0.0, corrected to this case's 11 r²SCAN+rVV10 points, proposed the structures. From 6 unlike places it found 2 sites and traced 2 paths between sites, and 4 exchanges with one surface atom, of which DFT followed the lowest if it came within about 0.6 eV of the hops. Every energy here is DFT's, but which sites a saddle joins, and the stability of each point in other directions, rest on that corrected potential. An exchange that DFT didn't follow can still end far below the adatom's lowest site.", "left_out": "The energies have no zero-point or thermal part, and no spin–orbit coupling. The cell is neutral, and the surface has no defects but those named."}, "known_errors": ["No measurement on a strained, capped, alloyed or partly covered metal was compared. Against 87 measured barriers on flat faces, mostly of metals, r²SCAN+rVV10's median error is 26% (0.08 eV), more often too high than too low, which misses our mark of 20%. Between cases that share an adatom or a substrate and differ by over 0.1 eV, it has the right order in 169 of 186 pairs, with a mean error of 47% of the mean difference. The measurements have errors too, and those of different laboratories sometimes differ severalfold. On the 67 that all three have, the median errors are 25% in r²SCAN+rVV10, 26% in PBEsol and 19% in RPBE.", "Against 26 measured adsorption energies of metal atoms, nearly all on metals, r²SCAN+rVV10's median error is 26% (0.53 eV; always guessing the measured median gives 15%), and it binds too strongly in 21. That misses our mark of 10%.", "A harder search from other starts, begun on another potential, was made for 24 random cases of this sort. It changed none of 31 barriers by over 0.03 eV, and 2 more had a value in only one of the searches. Rearranged structures are only met by chance, and it met one over 0.1 eV below the usual search's lowest in 1 of those cases. In one its lowest site was 1.6 eV (20%) higher.", "In 15 random cases on flat metals, two more layers with a finer k-mesh and more vacuum changed barriers by a mean of 0.01 eV (2% of their mean size) and at most 0.03 eV, and adsorption energies by a mean of 0.04 eV (1% or less of their mean size) and at most 0.14 eV. In 1 case the larger cell gave no barrier. In one more the two cells' lowest sites were unlike structures, 2.8 eV apart.", "In 11 random cases on flat metals, a wider cell changed barriers by a mean of 0.01 eV (3% of their mean size) and at most 0.07 eV, and adsorption energies by a mean of 0.04 eV (1% of their mean size) and at most 0.11 eV. In one more the two cells' lowest sites were unlike structures, 1.1 eV apart."], "meanings": "An adsorption energy is from the clean slab and the free atom, and is negative where the atom binds. A barrier for hopping is the highest saddle on the lowest route that was found from the adatom's lowest site to a copy of it, less that site's energy. A structure counts as rearranged, and not as a site, if an atom of the slab has left its place, or if the adatom lies over 2 Å below where it would touch the slab from above (by covalent radii).", "doubts": ["Some of these results are doubtful; see the notes after them."], "energies_eV": {"barrier for hopping, in the easiest direction": {"r²SCAN+rVV10": 0.453, "PBEsol": 0.449, "RPBE": 0.416}, "adsorption energy": {"r²SCAN+rVV10": -6.594, "PBEsol": -7.335, "RPBE": -6.249}}, "agreement_between_methods": ["The barrier for hopping spans 0.037 eV among these 3 methods, or 8% of their mean size.", "The adsorption energy spans 1.086 eV among these 3 methods, or 16% of their mean size.", "They agree on the sign of each energy that more than one of them gives."], "rates_per_second": {"about": "At 25, 100, 250 and 400 °C, for crossing one copy of that saddle from the site that its barrier counts from, by transition-state theory with no tunnelling or recrossing. Every method takes r²SCAN+rVV10's prefactors, which treat the adatom alone, on a held slab, as a quantum harmonic oscillator. The prefactors haven't been checked against measurements, and an error of 0.1 eV in a barrier changes a rate 49-fold at 25 °C and 5.6-fold at 400 °C.", "hopping, in the easiest direction": {"prefactor": "3.7e12, 3.7e12, 3.7e12, 3.7e12 (from vibrations of 4.5, 4.5 and 9.9 THz at the site, and 5.6 and 9.8 THz across the saddle)", "r²SCAN+rVV10": "8.2e4, 2.8e6, 1.6e8, 1.5e9", "PBEsol": "9.6e4, 3.2e6, 1.7e8, 1.6e9", "RPBE": "3.5e5, 8.9e6, 3.6e8, 2.8e9", "fastest_over_slowest": "4.2, 3.2, 2.3, 1.9"}}, "routes_in_r²SCAN+rVV10": {"barrier for hopping, in the easiest direction": "Routes of this height span the whole plane. On the corrected potential one of them has 2 moves, of 1.6 and 1.6 Å, and advances by (-1.4, -2.4) Å."}, "sites_and_saddles_in_r²SCAN+rVV10": {"lowest site": {"place": "an hcp hollow (above an atom of the second layer)", "nearest_neighbours_A": "3 Ir at 2.37", "height_over_the_clean_slab's_outermost_atom_A": 1.73, "most_displaced_atom_of_the_slab": "Ir, by 0.12 Å", "adatom's_Bader_charge_e": 1.34, "adatom's_Hirshfeld_moment_muB": 0.0, "change_in_the_work_function_eV": -1.1, "atoms_around_the_adatom_A": "Ti 0.00 0.00 0.00; Ir -1.46 0.85 -1.66; Ir 1.47 0.85 -1.66; Ir 0.00 -1.69 -1.66; Ir 0.00 3.20 -1.72; Ir -2.77 -1.60 -1.72; Ir 2.77 -1.60 -1.72; Ir 0.00 0.00 -3.88"}, "saddle of the hop": {"energy_over_the_lowest_site_eV": 0.453, "place": "a bridge", "nearest_neighbours_A": "1 Ir at 2.28, 1 Ir at 2.29", "height_over_the_clean_slab's_outermost_atom_A": 1.76, "most_displaced_atom_of_the_slab": "Ir, by 0.15 Å", "adatom's_Bader_charge_e": 1.34, "adatom's_Hirshfeld_moment_muB": 0.0, "change_in_the_work_function_eV": -1.13, "adatom's_rough_share_of_the_motion_along_the_path": 0.94, "atoms_around_the_adatom_A": "Ti 0.00 0.00 0.00; Ir 1.51 -0.13 -1.71; Ir -1.51 -0.13 -1.71; Ir 0.00 2.22 -1.66; Ir 0.00 -2.55 -1.70; Ir 2.78 2.25 -1.75; Ir -2.78 2.25 -1.75; Ir 0.00 -0.95 -3.90; Ir 2.77 -2.55 -1.76; Ir -2.77 -2.55 -1.76"}, "other site 1": {"energy_over_the_lowest_site_eV": 0.302, "place": "an fcc hollow (above no atom of the second layer)", "nearest_neighbours_A": "3 Ir at 2.37", "height_over_the_clean_slab's_outermost_atom_A": 1.79, "most_displaced_atom_of_the_slab": "Ir, by 0.12 Å", "adatom's_Bader_charge_e": 1.35, "adatom's_Hirshfeld_moment_muB": 0.0, "change_in_the_work_function_eV": -1.14, "atoms_around_the_adatom_A": "Ti 0.00 0.00 0.00; Ir -1.44 -0.83 -1.69; Ir 0.00 1.66 -1.69; Ir 1.44 -0.83 -1.69; Ir -2.78 1.60 -1.78; Ir 0.00 -3.21 -1.78; Ir 2.78 1.60 -1.78"}}, "clean_surface": {"work_function_eV": {"r²SCAN+rVV10": 5.58, "PBEsol": 5.57, "RPBE": 5.31}, "top_layer's_d_band_centre_from_the_Fermi_level_eV": {"r²SCAN+rVV10": {"Ir": -2.21}}}, "free_atom": {"moment_muB": {"r²SCAN+rVV10": 4.0, "PBEsol": 4.0, "RPBE": 3.7}, "note": "Each is that method's lowest state, while the real atom has 2 unpaired electrons (by ASE's table)."}, "notes_on_the_results": {"doubts": ["For the clean slab, the program warned in r²SCAN+rVV10 that it couldn't rule out a lower magnetic state."]}, "run_times": ["r²SCAN+rVV10 relaxation of a bulk metal in the DFT code (1 atoms): 12 s on 8 vCPUs (AMD EPYC).", "r²SCAN+rVV10 relaxation of a clean slab (64 atoms): 1,209 s on 16 vCPUs (AMD EPYC).", "search for sites and paths on the learned potential PET-MAD-S v1.6.0 (65 atoms): 381 s on 8 vCPUs (AMD EPYC).", "r²SCAN+rVV10 single points that steer the search in the DFT code, 2 runs (65 atoms): 17 to 18 s each on one H100.", "search for sites and paths on the learned potential PET-OMat-S v1.0.0, corrected to the DFT points so far, 2 runs (65 atoms): 64 to 84 s each on 8 vCPUs (Intel Xeon).", "r²SCAN+rVV10 points that settle a minimum, and its search for lower states, in the DFT code, 2 runs (65 atoms): 48 s each on one H100.", "r²SCAN+rVV10 points that settle a saddle, and its search for lower states, in the DFT code (65 atoms): 55 s on one H100.", "r²SCAN+rVV10 single point of a clean slab, with the search for lower states, in the DFT code (64 atoms): 2,660 s on 16 vCPUs (AMD EPYC).", "r²SCAN+rVV10 states of a free atom in the DFT code (1 atoms): 54 s on 8 vCPUs (AMD EPYC).", "r²SCAN+rVV10 single points for the adatom's vibrations in the DFT code, 2 runs (65 atoms): 24 s each on one H100.", "PBEsol relaxation of a bulk metal in the DFT code (1 atoms): 8 s on 8 vCPUs (AMD EPYC).", "PBEsol relaxation of a clean slab, 2 runs (64 atoms): 33 to 259 s each on 16 vCPUs (AMD EPYC, Intel Xeon).", "PBEsol single point of a clean slab, with the search for lower states, in the DFT code (64 atoms): 308 s on 16 vCPUs (AMD EPYC).", "PBEsol states of a free atom in the DFT code (1 atoms): 24 s on 8 vCPUs (AMD EPYC).", "PBEsol points that settle a minimum, and its search for lower states, in the DFT code, 2 runs (65 atoms): 25 to 27 s each on one H100.", "PBEsol points that settle a saddle, and its search for lower states, in the DFT code (65 atoms): 38 s on one H100.", "RPBE relaxation of a bulk metal in the DFT code (1 atoms): 9 s on 8 vCPUs (AMD EPYC).", "RPBE relaxation of a clean slab, 2 runs (64 atoms): 30 to 419 s each on 16 vCPUs (AMD EPYC).", "RPBE single point of a clean slab, with the search for lower states, in the DFT code (64 atoms): 255 s on 16 vCPUs (AMD EPYC).", "RPBE states of a free atom in the DFT code (1 atoms): 65 s on 8 vCPUs (AMD EPYC).", "RPBE points that settle a minimum, and its search for lower states, in the DFT code, 2 runs (65 atoms): 25 to 36 s each on one H100.", "RPBE points that settle a saddle, and its search for lower states, in the DFT code (65 atoms): 35 s on one H100."]}